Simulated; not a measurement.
{"formula": "NbRuIrZn", "space_group": "F-43m", "property": "Bader charges", "method": {"name": "r²SCAN, with Bader's analysis of the density", "program": "our DFT code", "known_error": "In our tests on over 100 crystals, our DFT code's and VASP's mean charges of an element differed by 0.01 e in the median, and by about 0.3 e at most, in perchlorates, where our DFT code's match a calculation with all the electrons."}, "notes": ["A Bader charge is not an oxidation state: in a salt it's usually smaller, and in an alloy it also counts how the atoms share the space.", "Our own script averages the atoms' charges, and gives any maximum of the density on a bond between two like atoms of a non-metal or metalloid to those atoms.", "Electrons between the atoms, as in an electride, count as an atom's unless the density has a maximum there.", "The values leave out spin–orbit coupling."], "structure": {"cell": {"a": 6.169}, "sites": [["Nb", "4a", 0, 0, 0], ["Ru", "4c", 0.25, 0.25, 0.25], ["Ir", "4d", 0.75, 0.75, 0.75], ["Zn", "4b", 0.5, 0.5, 0.5]], "relaxed_in": "r²SCAN", "starting_structure": "a calculated one from the Open Quantum Materials Database"}, "values": {"mean_charges_e": {"Nb": 1.5, "Ru": -0.59, "Ir": -1.29, "Zn": 0.39}, "mean_basin_volumes_Å3": {"Nb": 11.9, "Ru": 16.6, "Ir": 19.6, "Zn": 10.7}}, "ground_state": {"method": "r²SCAN", "program": "our DFT code", "energy_above_hull_meV_per_atom": 0, "magnetic_order": "none"}, "run_times": {"this_property": ["Our DFT code, r²SCAN single point with Bader charges (4 atoms, 15×15×15 k-mesh): 15 s on 4 vCPUs (AMD EPYC)."]}}